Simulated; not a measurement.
{"formula": "PaZrCo2", "space_group": "Amm2", "property": "relaxed structure and formation energy", "method": {"name": "r²SCAN", "program": "dft", "known_error": "On compounds of Pa to Cm in our tests, with or without rVV10, it missed over 50 measured formation enthalpies by 0.07 to 0.08 eV per atom and 147 volumes by 2.2% on average. Its competing phases and elements may have used any of our builds. Put on one zero, their energies agreed within 0.13 meV per atom in nine of ten, but about one magnetic run in fifty ended in another state."}, "notes": ["A learned potential took the relaxation's first steps, and DFT finished it. No distortion of lower symmetry was looked for, except any that an order of spins or orbitals brings, so the crystal may be unstable against one.", "The values with spin–orbit coupling rest on a further run, with no atom moved and the spins started along c. All the others leave it out. With Pa to Cm we haven't tested the coupling's effect on the formation energy against measurement, and it can differ much between functionals and between programs.", "The hull is built from a list of measured and predicted phases of these elements, in the same method. Most of those were relaxed by a learned potential and then loosely by DFT, which in a few left the potential's cell as it was.", "In our tests the cohesive energies of 22 transition metals missed by 0.4 eV per atom on average, and a compound carries its elements' errors in proportion.", "In our tests the cohesive energies of Th to Cm missed by up to 1 eV per atom.", "The states at the Fermi level are averaged over about 0.1 eV.", "A label such as Co1 counts that element's sites, in the structure's order.", "Our list of phases has no other structure of this formula, so none was compared.", "Few compounds of Pa have been made, so a missing competing phase is likelier than usual.", "r²SCAN puts the magnetic metals Cr, Fe and Co too low in energy beside many of their compounds, so one that has been made can seem unstable, most of all where that element is among its competing phases. In our tests, the formation energies of CoSb, Co₂P, Zr₂Co, HfCo₂, FeGe, FeSi and Cr₃Si lay about 0.1 to 0.2 eV per atom above measured ones, but those of Pt's alloys with Cr or Fe (CrPt₃, FePt, FePt₃ and Fe₃Pt) lay about as far below.", "Protactinium has no stable isotope, so this crystal is radioactive.", "DFT can miss strong correlation in the 5f bands of protactinium, so the real states at the Fermi level may be quite different."], "caution": "Some of these results are doubtful; see the notes after them.", "structure": {"cell": {"a": 3.977, "b": 3.402, "c": 10.124}, "sites": [["Pa", "2a", 0, 0, 0], ["Zr", "2b", 0.5, 0, 0.2736], ["Co", "2a", 0, 0, 0.7199], ["Co", "2b", 0.5, 0, 0.5387]], "relaxed_in": "r²SCAN", "before_relaxation": {"source": "a calculated one from the Alexandria database", "space_group": "Amm2", "cell": {"a": 4.024, "b": 3.426, "c": 10.101}, "sites": [["Pa", "2a", 0, 0, 0], ["Zr", "2b", 0.5, 0, 0.2745], ["Co", "2a", 0, 0, 0.7221], ["Co", "2b", 0.5, 0, 0.5403]]}}, "values": {"formation_energy_eV_per_atom": -0.259, "energy_above_hull_meV_per_atom": 1, "cohesive_energy_eV_per_atom": 5.64, "band_gap_eV": 0.0, "states_at_fermi_level_per_eV_per_atom": 0.73, "unenhanced_sommerfeld_coefficient_mJ_per_K2_per_mol_of_atoms": 1.73, "density_g_per_cm3": 10.67, "volume_Å3_per_atom": 17.12, "magnetic_order": "antiferromagnetic", "kind_of_order_is_decided_in_this_method": false, "net_moment_μB_per_formula_unit": 0.0, "formation_energy_with_spin_orbit_eV_per_atom": -0.296, "band_gap_with_spin_orbit_eV": 0.0, "states_at_fermi_level_with_spin_orbit_per_eV_per_atom": 0.73, "dimensions_of_bonding": 3, "is_polar": true, "nearest_neighbours_Å": {"Pa–Co": 2.65, "Zr–Co": 2.67}, "neighbours": {"Pa": "7 Co (4 at 2.65, 2 at 2.80 and 1 at 2.84 Å), 2 Pa at 3.40 Å and 6 Zr (2 at 3.41 and 4 at 3.48 Å)", "Zr": "7 Co (4 at 2.67, 1 at 2.68 and 2 at 2.92 Å), 2 Zr at 3.40 Å and 6 Pa (2 at 3.41 and 4 at 3.48 Å)", "Co1": "4 Zr at 2.67 Å, 2 Co at 2.71 Å and 3 Pa (2 at 2.80 and 1 at 2.84 Å)", "Co2": "4 Pa at 2.65 Å, 3 Zr (1 at 2.68 and 2 at 2.92 Å) and 2 Co at 2.71 Å"}, "lowest_mixture_of_other_formulas": [{"formula": "PaCo", "space_group": "Cmcm", "share_of_atoms": 0.5, "formation_energy_eV_per_atom": -0.202, "structure_is_by_analogy": true}, {"formula": "ZrCo", "space_group": "Pm-3m", "share_of_atoms": 0.5, "formation_energy_eV_per_atom": -0.318, "structure_is_from": "the Materials Project"}], "energy_above_that_mixture_meV_per_atom": 1}, "notes_on_the_results": {"notes": ["The formation energy is relative to tetragonal Pa, ω-Zr (lower in r²SCAN than its usual form) and ferromagnetic fcc Co (lower in r²SCAN than its usual form).", "The relaxed crystal is itself among the listed phases, one from Alexandria.", "The magnetic order is undecided, since the lowest states are too close to rank with confidence. DFT often gives a metal weak moments that the real one lacks, so this one's may not be real."]}, "run_times": {"relaxation_and_ground_state": ["The learned potential PET-OMat, first guess at the structure, which DFT may not use (4 atoms): 9 s on 4 vCPUs (Intel Xeon).", "r²SCAN single point, 10 runs: from 8 s (4 atoms, 480 k-points, light settings) to 53 s (8 atoms, 240 k-points, spin-polarised, light settings) on 4 vCPUs, summing to 3.8 min.", "r²SCAN single point (8 atoms, 320 k-points, spin-polarised, light settings): 24 s on 16 vCPUs (Intel Xeon 6975P-C).", "r²SCAN single point, 2 runs (8 atoms, spin-polarised): 3 s (270 k-points, light settings) and 6 s (1,680 k-points) on one H100 GPU.", "r²SCAN relaxation, 3 runs (4 atoms): from 24 s (540 k-points, 6 steps) to 2.2 min (3,360 k-points, 6 steps) on 4 vCPUs (Intel Xeon), summing to 3.0 min.", "r²SCAN relaxation (4 atoms, 3,300 k-points, 6 steps): 23 s on 16 vCPUs (AMD EPYC).", "r²SCAN relaxation (8 atoms, 1,680 k-points, spin-polarised, 5 steps): 9 s on one H100 GPU.", "r²SCAN single point with band energies (8 atoms, 1,680 k-points, bands at 437 k-points, spin-polarised): 77 s on 16 vCPUs (AMD EPYC).", "r²SCAN single point with density of states (8 atoms, 150 k-points, 1,200-point k-mesh for the density of states, spin-polarised): 21 s on 16 vCPUs (AMD EPYC).", "r²SCAN+SOC single point with density of states (8 atoms, 150 k-points, 1,200-point k-mesh for the density of states): 42 s on 16 vCPUs (AMD EPYC).", "Together these used 78 vCPU-minutes and 19 s of an H100."]}}